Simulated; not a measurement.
{"formula": "TaSe2", "space_group": "P-3m1", "property": "electron–phonon coupling and superconductivity", "method": {"name": "An attempt at harmonic phonons and their coupling to the electrons by linear response in r²SCAN, without spin–orbit coupling", "program": "dft", "known_error": "In our tests, several metals that have been made had an imaginary phonon in PBEsol, and of the 48 that didn't, three had one in r²SCAN."}, "notes": ["The second relaxation and the linear response have no dispersion forces."], "values": {"electron_phonon_coupling_lambda": null, "superconducting_temperature_K": null}, "structure": {"cell": {"a": 3.485, "c": 6.306}, "sites": [["Ta", "1a", 0, 0, 0], ["Se", "2d", "1/3", "2/3", 0.2592]], "relaxed_in": "r²SCAN+rVV10", "starting_structure": "a calculated one from the Materials Project"}, "ground_state": {"method": "r²SCAN+rVV10", "program": "dft", "energy_above_hull_meV_per_atom": 28, "magnetic_order": "none"}, "notes_on_the_results": {"notes": ["No value is given. In r²SCAN it has an imaginary harmonic phonon, of 5.0i meV at q = (0, 0.33, 0.33) in the reciprocal axes of the cell that is given. The crystal may distort, or be held by its atoms' own motion, or the functional may be wrong. In that phonon, Ta has 65% of the atoms' mean square displacement and Se 35%. That displacement is 68% in the plane of a and b and 32% along c. Of the mean square motion between Ta and its nearest neighbours (Se), 6% is along the bonds and the rest across them. For the linear response, the crystal was first relaxed again in r²SCAN, where its volume is 5.1% larger and its cell's proportions change by 3%. Spin–orbit coupling is left out, which may matter with Ta.", "The remaining notes are on the crystal's structure and ground state.", "The crystal lies 28 meV per atom above another structure of this formula, a measured one (COD 2310532) in space group P6_3/mmc."]}, "run_times": {"this_property": ["r²SCAN single point (3 atoms, 196 k-points): 4 s on 4 vCPUs (AMD EPYC).", "r²SCAN relaxation (3 atoms, 648 k-points, 6 steps): 11 s on 4 vCPUs (AMD EPYC).", "r²SCAN relaxation (3 atoms, 3,610 k-points, 6 steps): 14 s on 16 vCPUs (AMD EPYC).", "r²SCAN DFPT electron–phonon coupling with its ground state, Boltzmann resistivity and Eliashberg equations, stopped early after an imaginary phonon (3 atoms, 288 k-points, 36-point q-mesh): 47 s on 16 vCPUs (AMD EPYC).", "Together these used 17 vCPU-minutes."]}}